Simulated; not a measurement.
{"formula": "Y2Mo3O12", "space_group": "P-42_1m", "property": "dielectric response", "method": {"name": "r²SCAN perturbation theory, at 0 K", "program": "dft", "known_error": "In our tests against measurements, in r²SCAN, electronic permittivities under 5, in transition metals' compounds, were typically 10% off (4 crystals), and static ones under 20 were 4% off (85, mostly measured at room temperature)."}, "notes": ["The indices and the reflectance, at normal incidence, hold well below the gap and above the vibrations, and the polarisability is by Clausius and Mossotti's relation. A single permittivity is a mean over directions, and the single index and the reflectance follow from the mean electronic permittivity. The principal indices are listed lowest first, and the birefringence is their spread.", "Tensors have x along a and y in the plane of a and b, and a Born tensor is that of the atom at its site's listed position, with a row for each direction of the field. An element's sites are numbered in the structure's order.", "The listed frequencies are harmonic, at Γ and transverse, with each degenerate set given once. Stability away from Γ wasn't calculated.", "The static permittivity is for a cell that keeps its shape, so it leaves out any part from a piezoelectric strain.", "The remaining notes are on the crystal's structure and ground state.", "A real form can lie above another if it is made at high pressure or temperature. DFT can also misrank two forms, as r²SCAN puts rutile above anatase, and hcp Co above bcc.", "In a wide-gap oxide of Ti, V, Nb, Ta, Mo or W, the gap in r²SCAN is typically 0 to 15% below the measured edge of absorption, by our tests."], "caution": "The crystal's structure or ground state is in some doubt; see the notes after the results.", "values": {"static_permittivity": 8.21, "electronic_permittivity": 3.22, "ionic_permittivity": 4.99, "refractive_index": 1.8, "principal_refractive_indices": [1.78, 1.78, 1.827], "birefringence": 0.047, "reflectance_below_the_gap": 0.081, "electronic_polarisability_Å3_per_formula_unit": 29.1, "static_permittivity_tensor": [[8.3, 0, 0], [0, 8.3, 0], [0, 0, 8.05]], "electronic_permittivity_tensor": [[3.17, 0, 0], [0, 3.17, 0], [0, 0, 3.34]], "born_charges_e": [{"site": "Y", "mean": 4.91, "tensor": [[4.74, -0.32, -0.16], [-0.32, 4.74, -0.16], [0.21, 0.21, 5.24]]}, {"site": "Mo1", "mean": 4.08, "tensor": [[3.54, -0.69, 0], [0.69, 3.54, 0], [0, 0, 5.16]]}, {"site": "Mo2", "mean": 3.85, "tensor": [[3.9, 0.08, -0.1], [0.08, 3.9, -0.1], [0.11, 0.11, 3.75]]}, {"site": "O1", "mean": -1.66, "tensor": [[-0.7, -0.05, 0.08], [-0.05, -0.7, 0.08], [-0.14, -0.14, -3.59]]}, {"site": "O2", "mean": -2.04, "tensor": [[-2.52, -0.9, -0.5], [-0.9, -2.52, -0.5], [-0.46, -0.46, -1.08]]}, {"site": "O3", "mean": -1.68, "tensor": [[-3.16, 0.67, -0.79], [0.44, -0.9, 0.3], [-0.79, 0.33, -0.99]]}, {"site": "O4", "mean": -1.86, "tensor": [[-1.1, 0.81, -0.77], [0.5, -2.03, 1.29], [-0.68, 1.59, -2.46]]}], "infrared_active_frequencies_cm-1": [38, 62, 98, 103, 119, 144, 147, 156, 160, 170, 179, 208, 212, 224, 226, 244, 277, 295, 313, 317, 330, 331, 335, 355, 362, 365, 371, 402, 748, 826, 828, 848, 857, 859, 935, 960, 963, 997], "permittivity_that_each_adds": [0.0, 0.16, 0.02, 0.04, 0.01, 0.0, 0.03, 0.0, 1.03, 0.1, 0.03, 0.9, 0.23, 0.34, 0.65, 0.07, 0.0, 0.04, 0.02, 0.1, 0.0, 0.0, 0.02, 0.0, 0.02, 0.09, 0.0, 0.15, 0.12, 0.05, 0.24, 0.12, 0.0, 0.29, 0.05, 0.0, 0.03, 0.0], "other_optical_frequencies_cm-1": [38, 71, 85, 87, 92, 103, 116, 122, 144, 165, 173, 180, 187, 210, 221, 222, 246, 278, 301, 301, 309, 321, 331, 341, 363, 376, 376, 380, 812, 817, 862, 862, 864, 965, 967, 979], "highest_polar_longitudinal_frequency_cm-1": 1006}, "measured": ["Measured: refractive index 2.031 (tetragonal, at 570 nm, along c).", "Measured: refractive index 2.013 (tetragonal, at 667 nm, along c)."], "structure": {"cell": {"a": 7.366, "c": 10.569}, "sites": [["Y", "4e", 0.1865, 0.6865, 0.2615], ["Mo", "2a", 0, 0, 0], ["Mo", "4e", 0.2069, 0.7069, 0.6444], ["O", "4e", 0.1946, 0.6946, 0.4789], ["O", "4e", 0.3734, 0.8734, 0.6904], ["O", "8f", 0.0045, 0.225, 0.704], ["O", "8f", 0.0407, 0.8095, 0.0967]], "relaxed_in": "r²SCAN", "starting_structure": "a calculated one from the Materials Project"}, "ground_state": {"method": "r²SCAN", "program": "dft", "energy_above_hull_meV_per_atom": 8, "magnetic_order": "none"}, "notes_on_the_results": {"notes": ["Of the 4.99 that the ions add to the mean permittivity, 1.03 comes from the vibration at 160 cm⁻¹ (kinetic energy 56% O, 28% Y and 16% Mo), 0.90 from that at 208 cm⁻¹ (50% Y, 39% O and 11% Mo) and 0.65 from that at 226 cm⁻¹ (54% Y, 23% Mo and 23% O). The lowest vibration that adds 0.1 or more is at 62 cm⁻¹ (37% Mo, 32% Y and 31% O), and adds 0.16. The polar vibrations' mean frequency, weighted by what each adds and taken over inverse squares, is 185 cm⁻¹.", "The lowest optical vibration's kinetic energy is 93% O, and the highest one's 84% O and 16% Mo.", "The remaining notes are on the crystal's structure and ground state.", "The crystal lies 8 meV per atom above another structure of this formula, one built by analogy with a form of Sm₂Mo₃O₁₂, in space group C2/c."]}, "run_times": {"this_property": ["r²SCAN DFPT Γ-point phonons, permittivity and Born charges with their ground state (34 atoms, 3×3×3 k-mesh, further k-points of its own for the field's response): 1.7 min on 16 vCPUs (AMD EPYC)."]}}